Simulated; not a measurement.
{"formula": "Mn3Pd4Ga", "space_group": "I4/mmm", "property": "optical response and colour of a metal", "method": {"name": "r²SCAN", "program": "dft", "known_error": "In our tests on 21 metals, its reflectance near 633 nm missed the measured one by 4 percentage points in the median, but by 19 to 28 in copper, TiN and AuAl₂, and in an earlier test by 38 in VN."}, "notes": ["The spectrum is that of independent particles, without local fields or spin–orbit coupling. The free electrons' damping isn't calculated, but taken as 0.1 eV. The transitions between bands are smeared by 0.1 eV, and their lifetimes, which would smooth peaks and dips, are left out.", "A reflectance is a flat surface's at normal incidence, and the colour is that of its mirror reflection in daylight. They and ε are means over polarisations. The film is free-standing and has that mean ε, and the sunlight is AM1.5G. The sphere is far smaller than the wavelength, and a value for a range is a mean over photon energy.", "These are the figures of the magnetic order that is given, and can change much with that order. The plasma energy and colour can be far off if the moments are false. Its magnetic order, with its orbitals, has less symmetry than the structure, and so adds to any difference between polarisations. Domains, or warmth, would average that part out.", "The lowest plasmon is taken as the first energy at which ε₁ rises through zero with an ε₂ under 2, or under 5 if that zero is sharp.", "The remaining notes are on the crystal's structure and ground state.", "r²SCAN can give a metal moments that are too large, or that the real one lacks, and can choose the wrong order.", "r²SCAN's large moments on Mn made several metals' volumes over 5% too large in our tests."], "caution": "The crystal's structure or ground state is in some doubt; see the notes after the results.", "values": {"unscreened_plasma_energy_of_free_electrons_eV": 3.89, "least_unscreened_plasma_energy_over_polarisations_eV": 3.76, "polarisation_of_plasmon_and_onset": "none, as they are those of the mean ε", "lowest_plasmon_eV": null, "interband_onset_eV": null, "reflectance_percent": {"450 nm": 57, "550 nm": 55, "633 nm": 56, "650 nm": 57}, "permittivity_at_633_nm": {"ε1": 0.12, "ε2": 23}, "interband_ε2": {"0.5 eV": 48, "0.75 eV": 41, "1 eV": 35, "1.25 eV": 31, "1.5 eV": 26, "2 eV": 23, "3 eV": 15, "5 eV": 6.5}, "colour_CIELAB": {"L*": 79, "a*": 0, "b*": -1, "C*": 1}, "sunlight_absorbed_by_an_opaque_piece_percent": 42, "daylight_through_a_10_nm_film_percent": 19, "width_of_hyperbolic_range_eV": 0.0, "absorption_of_a_small_sphere_in_water_um2_per_um3": {"400 to 700 nm": 13, "700 to 1350 nm": 4.4}, "mean_interband_ε2_from_800_to_2500_nm": 35}, "structure": {"cell": {"a": 4.037, "c": 14.44}, "sites": [["Mn", "2a", 0, 0, 0], ["Mn", "4e", 0, 0, 0.2504], ["Pd", "8g", 0, 0.5, 0.1222], ["Ga", "2b", 0, 0, 0.5]], "relaxed_in": "r²SCAN", "starting_structure": "a calculated one from the Alexandria database"}, "ground_state": {"method": "r²SCAN", "program": "dft", "energy_above_hull_meV_per_atom": 17, "magnetic_order": "ferrimagnetic", "kind_of_order_is_decided_in_this_method": false}, "notes_on_the_results": {"notes": ["The free electrons' plasma energy is 3.89 eV (4.0 across c and 3.8 along c). The mean ε₁ first rises through zero at 0.84 eV, but with an ε₂ of 41 that is too damped to count as a plasmon. The mean ε has no plasmon up to 24 eV.", "Up to 8 eV, the mean ε₂ of the transitions between bands has a local peak of 48 at 0.5 eV. It is already over 1 at 0.3 eV, the lowest energy that is looked at, so no onset is given.", "At 633 nm, by axis, ε is 1.5 + 24i across c and −2.5 + 23i along c. Depending on the polarisation, it reflects 55% across c and 58% along c, a contrast of 3 points.", "The absorption of a small sphere of it in water has no strong, clear peak between 0.5 and 5 eV, but rises to 76 μm² per μm³ by 5 eV. The sphere's plasmon needs ε₁ near −3.5 and a small ε₂.", "From 0.74 eV to 2.30 eV, ε₁ is negative for one polarisation and positive for another. But to count as hyperbolic it has to be larger in size than ε₂ in both, and no such range is 0.05 eV wide. Within that stretch it comes nearest at 1.36 eV, where ε is 7.5 + 25i across c and −8.1 + 32i along c.", "The remaining notes are on the crystal's structure and ground state.", "The magnetic order is undecided, since most of the net moment is that of Mn spins, alone or in chains or layers, on which the other spins' couplings largely cancel, and no order was obtained that differs only in that these alternate.", "In its magnetic order, a distortion shifts atoms by up to 0.02 Å, which is averaged out in the structure that is given."]}, "run_times": {"this_property": ["r²SCAN single point with independent-particle optics (8 atoms, 784 k-points, 392-point k-mesh for the optics, 141 bands, k·p interpolation between the k-points, spin-polarised): 3.3 min on 4 vCPUs (AMD EPYC)."]}}